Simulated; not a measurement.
{"fragment": "H2O", "formula": "H2O", "face": "NbSi₂(10-12)", "about": "Part of a network of reactions for the thermal atomic layer deposition of NbSi2 on itself. The slab was cut from the crystal at rev-vdW-DF2's lattice (a = 4.810, c = 6.607 Å), and is 7.6 Å thick, with its lowest 52% of atoms held and Si outermost. In rev-vdW-DF2 it had the lowest surface energy, by only 1 to 3%, of 24 endings of 6 low-index faces that aren't polar, each in its smallest cell, at chemical potentials midway between those of the film's equilibria with its two neighbouring solids. In rev-vdW-DF2's tests of this slab with Cl, CO and an adatom, a finer k-mesh than the energies' moved an energy of adsorption by up to 0.006 eV (0.5%), a wider cell (where the site was the same) by 0.01 eV (1.0%), and more held layers by 0.03 eV (2.5%), where the percentages are of those energies' mean size.", "method": "Plane-wave PAW DFT. rev-vdW-DF2 made the structures and vibrations, from starts that learned potentials proposed, and r²SCAN+rVV10, optB88-vdW and RPBE are single points on those structures. optB88-vdW is close kin to rev-vdW-DF2, so their agreement shows little, and RPBE has no dispersion, so it binds large fragments too weakly. A star marks what is adsorbed. Each fragment is alone in its cell on a clean face, where a film that grows is crowded and rough. Energies are electronic, with no zero-point energy unless they say so. The slab is Nb27Si60, with its lowest 45 atoms held, in a cell of 1.53 nm² by 22.5 Å, with a dipole correction. Its k-mesh is 2×2 shifted for structures and 3×3 shifted for energies, which are extrapolated from a Gaussian smearing of 0.2 eV. Each energy had a search for lower electronic states. rev-vdW-DF2's also tested for a magnet, and the other methods have spin only where it found one. Free molecules and solids were relaxed in rev-vdW-DF2 too, in cells and meshes of their own, and each method has one cutoff for them and the slab. Atoms count as bonded within 1.22 times the sum of their covalent radii plus 0.1 Å, and hollows of different stacking aren't told apart. Wavenumbers are with the slab held still, so by the reduced mass the stretch of a bond to one of its atoms is too low, by up to about half where that atom is much the lighter.", "search": "The learned potential PET-MAD relaxed 32 starts, which were made by docking it at random sites. It then tried 16 changes to the lowest. Another learned potential relaxed 96 more starts. DFT relaxed 5 of the proposed structures.", "known_errors": ["Against 9 binding energies of H, O and small molecules on Ru, Rh and Ir, derived from measurements, the mean absolute error was 0.33 eV (29% of the mean size) in rev-vdW-DF2, 0.49 (43%) in r²SCAN+rVV10, 0.33 (29%) in optB88-vdW and 0.29 (25%) in RPBE. In rev-vdW-DF2, all of them were too strong. RPBE's error is mostly that of NH₃ and two alkanes, which it binds too weakly or not at all. In rev-vdW-DF2, 7 differences between them of over 0.2 eV (0.61 on average) were 25% off, and 100% had the right sign. So rev-vdW-DF2 missed our pass mark (0.2 eV and 25%, with differences under 50% off and 85% right in sign). Trends between faces are barely tested. No measured case had a halogen, a precursor or a large ligand, or was on Mo or a compound.", "A random 75 early fragments were searched again, about three times as hard and from another seed. In rev-vdW-DF2 that found a state over 0.1 eV lower (3% of a mean formation energy) in 6 of them, by at most 0.8 eV. The larger ones among them had had about 50 to 65 starts on PET-MAD, where later ones have 112."], "adsorption_energy_eV": {"reaction": "H2O(g) → H2O*", "rev-vdW-DF2": -0.47, "r²SCAN+rVV10": -0.55, "optB88-vdW": -0.47, "RPBE": -0.1, "range": "0.45 eV, 113% of their mean size (0.08 eV without RPBE)", "signs": "agree"}, "desorption": {"about": "Whole, by detailed balance with an ideal gas, assuming that every collision sticks with no barrier, on 15 sites a nm². It may react sooner. The adsorbate's atoms vibrate harmonically on a rigid slab, with imaginary modes and those under 50 cm⁻¹ raised to that, which understates the entropy of what is loosely bound.", "°C": [200, 300, 400], "rev-vdW-DF2_zero_point_change_on_adsorbing_eV": 0.07, "free_energy_of_adsorption_at_10_Pa_eV": {"rev-vdW-DF2": [0.59, 0.8, 1.0], "r²SCAN+rVV10": [0.51, 0.71, 0.92], "optB88-vdW": [0.59, 0.8, 1.0]}, "log10_rate_constant_per_s": {"rev-vdW-DF2": [10.6, 11.3, 11.7], "r²SCAN+rVV10": [9.7, 10.5, 11.1], "optB88-vdW": [10.6, 11.3, 11.7], "range": [0.9, 0.8, 0.6]}, "unbound_at_this_structure_or_too_weakly_bound_for_a_rate_in": ["RPBE"]}, "in_rev-vdW-DF2": {"bonded": "O to 1 Nb", "bonds_to_the_slab_Å": {"O1–Nb(s)": [2.44]}, "own_bonds_Å": {"O1–H2": 0.98, "O1–H3": 0.98}, "bader_charge_e": -0.02, "bader_charges_e": {"O1": -1.15, "H2": 0.56, "H3": 0.56}, "work_function_eV": {"clean": 4.98, "with_it": 4.6}, "d_band_centre_of_the_bonded_atoms_when_clean_eV": 0.64, "largest_move_of_a_slab_atom_Å": 0.11, "wavenumbers_cm-1": "54 104 140 216 447 529 1546 3542 3640", "poses_and_their_eV_above_it_on_the_structures_mesh": [["O to 1 Nb", 0.0], ["O to 1 Nb", 0.04], ["O to 1 Nb", 0.06], ["O to 1 Si", 0.26]], "structure_Å": "O1 0.00 0.00 1.77; H2 -0.37 -0.81 2.17; H3 -0.65 0.71 1.95; Nb(s) 0.05 -0.35 -0.65"}, "run_times": ["a search for a fragment's poses with the learned potential PET-MAD (90 atoms): 194 s on 16 vCPUs (Intel Xeon).", "relaxations with a learned potential, and not DFT (90 atoms): 14 s on one shared H100.", "rev-vdW-DF2 relaxation of a slab, 6 runs (87 to 90 atoms): 33 to 220 s each on 16 vCPUs (AMD EPYC, Intel Xeon).", "rev-vdW-DF2 single point on a slab, with a search for lower electronic states, 3 runs (87 to 90 atoms): 16 to 205 s each on 16 vCPUs (AMD EPYC).", "r²SCAN+rVV10 single point on a slab, with a search for lower electronic states, 2 runs (87 to 90 atoms): 126 to 133 s each on 16 vCPUs (AMD EPYC).", "optB88-vdW single point on a slab, with a search for lower electronic states, 2 runs (87 to 90 atoms): 36 to 71 s each on 16 vCPUs (AMD EPYC).", "RPBE single point on a slab, with a search for lower electronic states, 2 runs (87 to 90 atoms): 31 to 94 s each on 16 vCPUs (AMD EPYC, Intel Xeon).", "rev-vdW-DF2 force constants of an adsorbate by finite differences in the DFT code (90 atoms): 214 s on 16 vCPUs (AMD EPYC)."]}